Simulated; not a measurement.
{"formula": "LaTa3O9", "space_group": "C2/m", "property": "elastic stiffness", "method": {"name": "r²SCAN, from the stresses under strains of about 1% with the atoms relaxed, at 0 K", "program": "dft", "known_error": "In our tests of r²SCAN on semiconductors and insulators without moments, the bulk modulus was typically 6% from the measured one (167 crystals), and the shear modulus 4%, mostly too high (57)."}, "notes": ["The constants are the independent ones, in Voigt's notation, with x along a and y in the plane of a and b.", "The first three moduli are a polycrystal's, as Hill's means of Reuss's and Voigt's bounds, and they give the sound speeds and the Debye temperature. The hydrostatic bulk modulus is a single crystal's, in the limit of zero pressure. The minimum conductivity is Cahill's estimate of what vibrations alone would carry in the same solid fully disordered, at high temperature, and isn't the crystal's.", "An elastically stable crystal can still have unstable vibrations.", "The values leave out spin–orbit coupling.", "The remaining notes are on the crystal's structure and ground state.", "The gap in r²SCAN is typically 20 to 30% too narrow, by our tests."], "structure": {"cell": {"a": 16.651, "b": 5.541, "c": 9.689, "beta": 125.02}, "sites": [["La", "4i", 0.1681, 0, 0.0008], ["Ta", "4i", 0.0846, 0, 0.2518], ["Ta", "4i", 0.2473, 0, 0.734], ["Ta", "4i", 0.424, 0, 0.26], ["O", "2a", 0, 0, 0], ["O", "2d", 0, 0.5, 0.5], ["O", "4i", 0.1656, 0, 0.4963], ["O", "4i", 0.3248, 0, 0.0004], ["O", "8j", 0.0091, 0.2406, 0.7673], ["O", "8j", 0.165, 0.2412, 0.233], ["O", "8j", 0.1734, 0.2495, 0.7703]], "relaxed_in": "r²SCAN", "starting_structure": "a calculated one from the Materials Project"}, "values": {"bulk_modulus_GPa": 221, "shear_modulus_GPa": 92.7, "young_modulus_GPa": 244, "poisson_ratio": 0.32, "elastically_stable": true, "elastic_constants_GPa": {"C11": 353, "C12": 177, "C13": 120, "C22": 330, "C23": 145, "C33": 425, "C44": 58.8, "C55": 58.0, "C66": 170, "C15": 0.9, "C25": -0.7, "C35": 1.4, "C46": 4.4}, "density_g_per_cm3": 7.49, "hydrostatic_bulk_modulus_GPa": 221, "bulk_modulus_bounds_GPa": [221, 221], "shear_modulus_bounds_GPa": [83.7, 102], "universal_anisotropy_index": 1.1, "bulk_over_shear_modulus": 2.38, "young_moduli_along_x_y_z_GPa": [253, 222, 355], "linear_compressibilities_along_x_y_z_per_TPa": [1.57, 1.59, 1.37], "longitudinal_sound_speed_km_per_s": 6.78, "transverse_sound_speed_km_per_s": 3.52, "mean_sound_speed_km_per_s": 3.94, "debye_temperature_K": 486, "minimum_lattice_thermal_conductivity_W_per_m_K": 1.3}, "ground_state": {"method": "r²SCAN", "program": "dft", "energy_above_hull_meV_per_atom": 16, "magnetic_order": "none"}, "notes_on_the_results": {"notes": ["The remaining notes are on the crystal's structure and ground state.", "The crystal lies 16 meV per atom above another structure of this formula, one built by analogy with a form of PrTa₃O₉, in space group P2_1/m.", "Another structure of this formula, a measured one (COD 1540895) in space group Pnma, lies 12 meV per atom below the crystal."]}, "run_times": {"this_property": ["r²SCAN relaxation in a fixed cell for the elastic constants, 9 runs (26 atoms, 60 k-points): from 17 s (4 steps) to 53 s (8 steps) on 16 vCPUs (AMD EPYC), summing to 4.5 min."]}}